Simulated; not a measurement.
{"formula": "BeSeO3·H2O", "space_group": "P2_12_12_1", "property": "refractive index and optical absorption", "method": {"name": "r²SCAN by independent particles, moved to HSE06's gap, without excitons, local fields, phonons or spin–orbit coupling", "program": "dft", "known_error": "In our tests on 54 crystals with direct gaps over 1.2 eV, it missed the refractive index measured below the gap by 3% on average, while Abbe numbers were about a quarter too high, and absorption near the edge was often only half the measured."}, "notes": ["Local fields, which are strong in a molecule or a molecular ion, would lower the index most along its bonds, and can halve the birefringence.", "The onsets share the error of HSE06's gap. In our tests on 19 crystals other than halides to which it gave over 6 eV, HSE06 missed the measured gap, mostly an edge of absorption, by 0.65 eV on average, and was usually too narrow.", "The remaining notes are on the crystal's structure and ground state.", "The gap in r²SCAN is typically 20 to 30% too narrow, by our tests."], "values": {"refractive_index_at_long_wavelengths": 1.7, "electronic_permittivity": 2.89, "refractive_index_at_589_nm": 1.72, "refractive_index_at_589_nm_by_polarisation": {"along a": 1.65, "along b": 1.76, "along c": 1.75}, "birefringence_at_long_wavelengths": 0.105, "birefringence_at_589_nm": 0.112, "abbe_number": 49, "onset_of_direct_absorption_at_1_per_μm_eV": 6.68, "onset_above_band_gap_eV": 0.1, "onset_of_direct_absorption_at_10_per_μm_eV": 6.77, "direct_absorption_at_589_nm_per_μm": 0, "efficiency_of_an_ideal_solar_cell_0.5_μm_thick_by_direct_absorption_percent": 0.0}, "structure": {"cell": {"a": 5.593, "b": 7.524, "c": 7.819}, "sites": [["Be", "4a", 0.114, 0.2383, 0.2323], ["H", "4a", 0.1325, 0.5918, 0.5588], ["H", "4a", 0.2269, 0.5381, 0.1845], ["Se", "4a", 0.2077, 0.0842, 0.5764], ["O", "4a", 0.091, 0.0874, 0.0836], ["O", "4a", 0.1614, 0.767, 0.2117], ["O", "4a", 0.21, 0.8302, 0.8841], ["O", "4a", 0.2336, 0.4152, 0.142]], "relaxed_in": "r²SCAN", "starting_structure": "a calculated one from the Materials Project"}, "ground_state": {"method": "r²SCAN", "program": "dft", "energy_above_hull_meV_per_atom": 0, "magnetic_order": "none"}, "notes_on_the_results": {"notes": ["Every transition is moved up by 1.13 eV, which makes the least direct gap 6.58 eV, as in HSE06. That is also its band gap.", "The transition across r²SCAN's least direct gap, at Γ, is forbidden or nearly so: its Kane energy 2|p|²/m is under 0.01 eV. The first transition at that point whose mean Kane energy is 1 eV or more lies 0.41 eV higher.", "The polarisations' onsets lie close together: their spread, from where one reaches 1 per μm to where all do, is 0.07 eV.", "Up to 14 eV, the mean ε₂, smoothed, has peaks of 3.0 at 7.3 eV, 3.2 at 8.1 eV, 2.7 at 11.6 eV and 2.7 at 13.7 eV."]}, "run_times": {"this_property": ["HSE06 single point with band energies (32 atoms, 16 k-points, bands at 1 k-point): 34 s on 16 vCPUs (AMD EPYC).", "r²SCAN single point with independent-particle optics, 2 runs (32 atoms, 48 k-points): 34 s (1 k-point for the optics, 53 empty bands) and 9.9 min (79 empty bands) on 4 vCPUs (AMD EPYC).", "Together these used 51 vCPU-minutes."]}}